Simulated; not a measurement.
{"formula": "InIrSe3", "space_group": "C2/m", "property": "lattice thermal conductivity", "of": {"temperature_K": 300}, "method": {"name": "the phonons' Boltzmann equation with three-phonon, four-phonon and isotope scattering, and wave-like tunnelling between branches, on forces from r²SCAN", "program": "The DFT code, phono3py 4.13 and FourPhonon 1.3, with our own scripts for the force constants", "known_error": "In our test of r²SCAN near 300 K on 44 crystals that are bonded in three dimensions, it lay typically 13% above single crystals' measured values and 50% above polycrystals', and one in ten was off by a factor of 2."}, "notes": ["The crystal is taken as perfectly ordered, and any mixing of its elements on one kind of site, as in a solid solution, would usually lower the conductivity, and greatly if their masses differ widely.", "The conductivity is a mean over directions, for the perfect lattice as it is at 0 K, whether or not that survives to this temperature.", "The force constants were fitted to the forces in 142 randomly displaced supercells, with Born charges found by perturbation theory with r²SCAN.", "The strongest bonds set the cubic forces' share, which says little of a loosely held atom.", "The carriers' medians are weighted by the heat that each mode carries, and that of the free path needn't be the product of the other two. These medians follow whichever modes still carry the heat, so more scattering can raise them.", "The carriers' speed along a direction is only its part that way, and the figures that name no direction are of the mean.", "Branches are counted from the lowest at each wavevector.", "The phonons' mesh has 990 wavevectors, and a listed mode's share of the heat is that of all its equivalent wavevectors together. The modes nearest Γ also stand for the longer waves that the mesh misses, so their shares, and those of the lowest frequencies, depend on the mesh.", "Tunnelling between branches is in the conductivity, and is left out of the shares of the heat and of the medians.", "The grains' walls are taken to scatter every phonon. The values by axis within one grain include tunnelling.", "An element's sites are numbered in the order in which the structure lists them.", "Wavevectors q are in the reciprocal axes of the conventional cell.", "The values leave out spin–orbit coupling."], "structure": {"cell": {"a": 6.688, "b": 11.527, "c": 6.547, "beta": 113.22}, "sites": [["In", "4i", 0.137, 0, 0.3041], ["Ir", "4g", 0, 0.331, 0], ["Se", "4i", 0.2828, 0, 0.7694], ["Se", "8j", 0.2136, 0.303, 0.7634]], "relaxed_in": "r²SCAN", "starting_structure": "a calculated one from the Alexandria database"}, "values": {"conductivity_W_per_m_K": 8.2, "conductivity_by_axis_W_per_m_K": {"a": 11, "b": 9.2, "c": 5.3}, "principal_conductivities_W_per_m_K": [4.3, 9.2, 11], "isotopically_pure_conductivity_W_per_m_K": 8.3, "conductivity_in_100_nm_grains_W_per_m_K": 3.7, "conductivity_by_axis_within_one_100_nm_grain_W_per_m_K": {"a": 4.8, "b": 4.2, "c": 2.2}, "frequency_below_which_heat_is_carried_in_100_nm_grains_cm-1": {"50%": 49, "90%": 106}, "percent_of_heat_by_the_lowest_three_branches_in_100_nm_grains": 64, "lattice_thermal_diffusivity_mm2_per_s": 4.8, "isochoric_heat_capacity_MJ_per_m3_K": 1.69, "heat_carriers": {"median_free_path_nm": 130, "median_speed_km_per_s": 2.1, "median_lifetime_ps": 56, "percent_of_heat_capacity_that_carries_half_the_heat": 0.74}, "heat_carriers_along_the_best_direction": {"median_speed_km_per_s": 1.7, "median_lifetime_ps": 57, "percent_of_heat_capacity_that_carries_half_the_heat": 0.43}, "heat_carriers_along_the_worst_direction": {"median_speed_km_per_s": 1.1, "median_lifetime_ps": 59, "percent_of_heat_capacity_that_carries_half_the_heat": 0.35}, "frequency_below_which_heat_is_carried_cm-1": {"50%": 33, "90%": 81}, "percent_of_heat_by_frequency_cm-1": {"0 to 20": 21, "20 to 40": 42, "40 to 60": 18, "60 to 80": 8, "80 to 100": 5, "100 to 120": 2, "over 120": 4}, "percent_of_heat_by_branch": {"1": 24, "2": 33, "3": 25, "4": 3, "5": 3, "6": 3, "7 to 30": 10}, "modes_that_carry_the_most_heat": [{"branch": 3, "at": "q = (1/9, 0, −1/11)", "equivalent_wavevectors": 2, "frequency_cm-1": 25, "speed_km_per_s": 4.2, "lifetime_ps": 180, "percent_of_heat": 2.6}, {"branch": 3, "at": "q = (1/9, 0, 0)", "equivalent_wavevectors": 2, "frequency_cm-1": 26, "speed_km_per_s": 4.2, "lifetime_ps": 170, "percent_of_heat": 2.5}, {"branch": 3, "at": "q = (1/9, 1/5, −1/11)", "equivalent_wavevectors": 4, "frequency_cm-1": 35, "speed_km_per_s": 4.1, "lifetime_ps": 96, "percent_of_heat": 2.3}, {"branch": 3, "at": "q = (0, 1/5, 0)", "equivalent_wavevectors": 2, "frequency_cm-1": 25, "speed_km_per_s": 4.2, "lifetime_ps": 140, "percent_of_heat": 2.3}, {"branch": 2, "at": "q = (1/9, 1/5, 0)", "equivalent_wavevectors": 4, "frequency_cm-1": 20, "speed_km_per_s": 2.3, "lifetime_ps": 250, "percent_of_heat": 1.9}, {"branch": 2, "at": "q = (0, 1/5, 0)", "equivalent_wavevectors": 2, "frequency_cm-1": 13, "speed_km_per_s": 2.2, "lifetime_ps": 430, "percent_of_heat": 1.9}, {"branch": 2, "at": "q = (0, 0, 1/11)", "equivalent_wavevectors": 2, "frequency_cm-1": 9, "speed_km_per_s": 2.1, "lifetime_ps": 620, "percent_of_heat": 1.9}, {"branch": 3, "at": "q = (1/9, 1/5, 0)", "equivalent_wavevectors": 4, "frequency_cm-1": 33, "speed_km_per_s": 4.0, "lifetime_ps": 78, "percent_of_heat": 1.8}], "heat_capacity_weighted_anharmonic_linewidth_percent_of_frequency": 1.0, "cubic_forces_at_classical_thermal_displacements_percent_of_harmonic": 15, "four_phonon_percent_of_heat_carrying_phonons_scattering": 6, "tunnelling_percent_of_conductivity": 1}, "ground_state": {"method": "r²SCAN", "program": "dft", "energy_above_hull_meV_per_atom": 39, "magnetic_order": "none"}, "notes_on_the_results": {"notes": ["The direction of the lowest principal value lies 1° from the normal to a and b.", "The conductivity would be 7% higher without four-phonon scattering, and 1% lower in the relaxation-time approximation.", "Our own correction for the longest sound waves, which phono3py's mesh samples poorly, gives 13% of the conductivity.", "By the fitted force constants, the lowest optical mode at Γ is 59 cm⁻¹, with 78% of its kinetic energy on In and 22% on Se (18% on Se1); and the lowest mode of the waves that double the cell, at q = (0, 0, 1/2), is 24 cm⁻¹, moving the atoms mostly along b, with 43% of its kinetic energy on Se (32% on Se2 and 11% on Se1), 35% on Ir and 23% on In. Under 40 cm⁻¹ the fit can be off by tens of cm⁻¹, and can hide a weak instability. A mode can be low because its atoms are heavy, so these shares needn't show which atom is held most loosely.", "A separate calculation of its harmonic spectrum, by frozen waves, found no imaginary mode at its own wavevectors.", "The remaining notes are on the crystal's structure and ground state.", "At its size, the gap in r²SCAN is typically 20 to 40% too narrow, by our tests, and can be under half the real one."]}, "run_times": {"this_property": ["Drawing of randomly displaced supercells: 1 s on 4 vCPUs (Intel Xeon).", "r²SCAN single point, 100 runs: from 7 s (40 atoms, 2×2×2 k-mesh) to 48 s (30 atoms, 36 k-points) on 16 vCPUs, summing to 29 min.", "r²SCAN single point, 46 runs: from 40 s (30 atoms, 2×2×2 k-mesh) to 91 s (50 atoms, 4 k-points) on 4 vCPUs (Intel Xeon), summing to 44 min.", "r²SCAN DFPT permittivity and Born charges with their ground state (10 atoms, 5×5×5 k-mesh, 7×7×7 k-mesh for the density and further k-points of its own for the field's response): 92 s on 16 vCPUs (AMD EPYC).", "phono3py and FourPhonon, phonon Boltzmann transport with three-phonon scattering and randomly sampled four-phonon processes, after a fit of force constants to given forces (10 atoms, 990 three-phonon q-points): 5.4 min on 16 vCPUs (AMD EPYC).", "Together these used 12 vCPU-hours."]}}